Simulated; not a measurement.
{"formula": "K3OI", "space_group": "Pm-3m", "property": "orbital make-up of the electronic states", "method": {"name": "r²SCAN+rVV10, with Löwdin's projections of the states", "program": "our DFT code", "known_error": "In our tests on 61 crystals, our DFT code and VASP agreed within 0.05 eV on a centre and 1 point on a share nine times in ten, but another choice of orbitals often changes a share by 10 to 60% of itself, and typically moves a centre by 0.1 eV, or by 0.3 for an early metal's d and 0.7 for a metal's p."}, "notes": ["Our DFT code projects the states on free atoms' orbitals, made orthogonal by Löwdin's method, and our own script averages over energy, so counts and shares are approximate.", "A shell's centre is the mean energy of the middle 80% of its filled states, over all its element's atoms, and its marks are the means around their 10% and 90% points. Its count includes its share of the bonds, so a formally empty shell has one too.", "What a shell has below the lowest energy that is counted, as in the 2s bands of N, O and F, is left out, so its count can be short.", "Energies are from the valence-band top, and states are counted down to −12 eV, or −17 for K 3p. A shell may have gaps between its marks, so its centre is a mean and needn't be a level. Weight in a distant band can pull a mark far out, and the centre too.", "The shares of the highest filled and the lowest empty state are means over any states that are degenerate with them. Those within 0.3 eV can differ, since a flatter band nearby can outweigh that state.", "These states are calculated without spin–orbit coupling, which would split I 5p.", "The remaining notes are on the crystal's structure and ground state.", "The gap in r²SCAN+rVV10 is typically 20 to 30% too narrow, by our tests."], "caution": "Some of these results are doubtful; see the notes after them.", "values": {"filled_shells": {"K 3p": {"electrons_per_atom": 6.0, "centre_eV": -14.05, "lower_mark_eV": -14.5, "upper_mark_eV": -13.5}, "O 2p": {"electrons_per_atom": 5.4, "centre_eV": -0.47, "lower_mark_eV": -0.8, "upper_mark_eV": -0.1}, "I 5p": {"electrons_per_atom": 5.6, "centre_eV": -3.9, "lower_mark_eV": -4.1, "upper_mark_eV": -3.7}}, "shares_within_0.3_eV_of_the_valence_band_top_percent": {"O 2p": 93, "the rest": 7}, "shares_within_0.3_eV_of_the_conduction_band_bottom_percent": {"O 2p": 2, "I 5p": 2, "the rest": 97}, "shares_of_the_highest_filled_state_percent": {"O 2p": 95, "the rest": 5}, "shares_of_the_lowest_empty_state_percent": {"the rest": 100}}, "structure": {"cell": {"a": 5.25}, "sites": [["K", "3c", 0, 0.5, 0.5], ["O", "1b", 0.5, 0.5, 0.5], ["I", "1a", 0, 0, 0]], "relaxed_in": "r²SCAN+rVV10", "starting_structure": "a measured one from the Crystallography Open Database"}, "ground_state": {"method": "r²SCAN+rVV10", "program": "our DFT code", "energy_above_hull_meV_per_atom": 0, "magnetic_order": "none"}, "notes_on_the_results": {"notes": ["The highest energy at which K 3p holds most of the states is −13.03 eV, and the next band begins 8.70 eV above that.", "The rest of the states lies in shells that aren't named, such as most elements' outer s, or in no orbital, as between the atoms. At the conduction-band bottom it is so large that the named shells are a poor description. Most metals' empty p shells aren't projected on, so their neighbours' counts and shares take in part of that weight.", "The remaining notes are on the crystal's structure and ground state.", "Learned potentials relaxed some other structures of this formula and put them higher, and DFT didn't calculate them, so one may still be lower."]}, "run_times": {"this_property": ["Our DFT code, r²SCAN+rVV10 single point with density of states (5 atoms, 5×5×5 k-mesh, 11×11×11 k-mesh for the density of states): 10 s on 4 vCPUs (AMD EPYC)."]}}